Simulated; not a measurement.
{"formula": "LaBiV2O8", "space_group": "I-4m2", "property": "Pockels effect", "method": {"name": "r²SCAN perturbation theory for χ⁽²⁾, the Raman tensors, the Born charges and the vibrations at Γ, in a clamped cell at 0 K and at low optical frequency", "program": "The DFT code, with our own scripts for combining those by Veithen, Gonze and Ghosez's formula", "known_error": "In our tests on ten bulk crystals with gaps over 1.5 eV in r²SCAN, a main entry was typically 16% from the measured one and 0.6 to 1.3 times it, but three or four times off against films of AlN and GaN, and other entries were rougher."}, "notes": ["r is in Voigt's notation, with x, y and z along a, b and c. Symmetry gives the entries that aren't listed, and all change sign in the inverted crystal.", "Each largest value is over all polarisations of the light and directions of the field. The field's sense, which isn't given, is the one that makes r positive, and its parts' signs follow that.", "A field E changes the refractive index n by −n³rE/2.", "The tests that give the known error had no compound of Bi.", "The values leave out spin–orbit coupling.", "The remaining notes are on the crystal's structure and ground state.", "With spin–orbit coupling a gap in r²SCAN is usually too narrow, so it needn't be nearer the real one than the gap without."], "values": {"largest_r_pm_per_V": 15.8, "largest_n3r_pm_per_V": 136, "largest_n3r_over_the_permittivity_along_the_field_pm_per_V": 2.47, "of_the_largest_r": {"light_polarised": "along a", "field": "along c", "electrons_part_pm_per_V": 0.03, "ions_part_pm_per_V": 15.8, "clamped_permittivity_along_the_field": 55.1, "vibrations_that_give_most": [{"frequency_cm-1": 64, "part_pm_per_V": 16.2, "kinetic_energy": "62% on Bi, 18% on La and 16% on O"}]}, "r_pm_per_V": {"r13": 15.8, "r51": 3.73}, "electrons_parts_pm_per_V": {"r13": 0.03, "r51": 0.02}, "ions_parts_pm_per_V": {"r13": 15.8, "r51": 3.71}, "refractive_indices_for_light_polarised": {"across c": 2.05, "along c": 2.32}}, "structure": {"cell": {"a": 7.389, "c": 6.494}, "sites": [["La", "2a", 0, 0, 0], ["Bi", "2c", 0, 0.5, 0.25], ["V", "2b", 0, 0, 0.5], ["V", "2d", 0, 0.5, 0.75], ["O", "8i", 0.1804, 0, 0.6656], ["O", "8i", 0.323, 0, 0.0799]], "relaxed_in": "r²SCAN", "starting_structure": "a calculated one from the Materials Project"}, "ground_state": {"method": "r²SCAN", "program": "dft", "energy_above_hull_meV_per_atom": 7, "magnetic_order": "none"}, "notes_on_the_results": {"notes": ["The electrons' response keeps r²SCAN's own gap, which is about 3.6 eV on its k-mesh, though a mesh can miss the band edges. The cell is clamped, as above its acoustic resonances, so the part that a piezoelectric strain adds is left out.", "The product n³r is largest for about the same light and field as r.", "The ratio of n³r to the clamped permittivity along the field is largest for about the same light and field as r.", "The remaining notes are on the crystal's structure and ground state.", "Without spin–orbit coupling, a wide gap in r²SCAN of an oxide of Bi is typically within about 10% of the measured edge of absorption."]}, "run_times": {"this_property": ["r²SCAN DFPT Raman tensors and χ⁽²⁾ with their ground state (12 atoms, 3×3×3 k-mesh, further k-points of its own for the field's response): 37 s on 16 vCPUs (AMD EPYC).", "r²SCAN DFPT Γ-point phonons, permittivity and Born charges with their ground state (12 atoms, 45 k-points, further k-points of its own for the field's response): 19 s on 16 vCPUs (AMD EPYC).", "r²SCAN DFPT Γ-point phonons with their ground state (12 atoms, 192 k-points): 55 s on 16 vCPUs (AMD EPYC).", "Together these used 30 vCPU-minutes."]}}